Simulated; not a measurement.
{"material": "Ce(001) on Si-ended Ti₃SiC₂(0001) (312 MAX structure)", "family": "metal films on ceramics with which they would react", "design": {"metal": "Ce(001)", "substrate": "Ti3SiC2(0001):Si"}, "method": "The DFT code. r²SCAN+rVV10 with PAW at 450 eV, with spin where the film is Fe, Co, Ni or Cr. A film of four planes (six for Ga, Sb and Bi) is strained to share a cell with the ceramic's slab, usually of up to 140 atoms. PET-MAD picks the best of 16 placings, and DFT relaxes the ceramic's upper half and the film's two nearest planes, with the rest of the film rigid. Barriers use the bulk's HSE06 band edges. Each material's crystal, surface energy and band edges were calculated once beforehand, and aren't among a design's timed runs.", "check_against_measurements": {"summary": "This method failed its check. On 45 pairs that would react, changes in the work of adhesion were 1.3 J/m² from those of liquid drops, mostly read at second hand, where 0.45 was allowed and predicting none gives 0.94. Under half of the large changes had the right sign. The drops' works were divided by 0.78, for temperature. A real drop lies on the products of its reaction, while this film lies on the unreacted crystal. The angle was not scored, and the height and any barrier are unchecked.", "properties": {}}, "no_result": "A structure did not settle.", "run_times": ["search of a film's placings with PET-MAD (212 atoms): 401 s on 16 vCPUs (AMD EPYC).", "r²SCAN+rVV10 relaxation of a slab, 7 runs (212 atoms): 4,804 to 6,063 s each on 60 vCPUs (Intel Xeon).", "r²SCAN+rVV10 relaxation of a slab, 2 runs (168 atoms): 145 to 4,297 s each on 16 vCPUs (Intel Xeon).", "r²SCAN+rVV10 relaxation of a slab, 8 runs (44 atoms): 5,283 to 8,839 s each on 16 vCPUs (Intel Xeon)."]}